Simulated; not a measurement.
{"formula": "AgGa(SeO4)2", "space_group": "C2/m", "property": "spin–orbit splittings at the band edges", "method": {"name": "r²SCAN with spin–orbit coupling", "program": "dft", "known_error": "In our tests on 11 semiconductors with no atom heavier than tellurium, r²SCAN's split-off energies were typically 5% under the measured ones (in Carrier and Wei, arXiv:cond-mat/0403409), while its gaps are usually too narrow, and its spin splittings have had only one test against measurement (Sakano et al., arXiv:1205.3005)."}, "notes": ["The bands, and so the gap, were made self-consistent with spin–orbit coupling, with no atom moved.", "The crystal has an inversion, which with time reversal keeps every level twofold, so no band's spins are split.", "Coordinates of k are in the reciprocal axes of the conventional cell.", "The remaining notes are on the crystal's structure and ground state.", "r²SCAN puts Cu's and Ag's filled d levels too high, so such a compound's gap is typically 0.8 to 1.5 eV too narrow, and can close."], "values": {"r²SCAN_gap_without_the_coupling_eV": 1.83, "r²SCAN_gap_with_the_coupling_eV": 1.78, "valence_top_at": "near k = (0.29, 0.57, 0.38)", "conduction_bottom_at": "Γ", "valence_spin_splitting_meV": 0, "valence_spin_splitting_coefficient_α_eV_Å": 0, "conduction_spin_splitting_meV": 0, "conduction_spin_splitting_coefficient_α_eV_Å": 0}, "structure": {"cell": {"a": 8.141, "b": 5.401, "c": 7.264, "beta": 87.43}, "sites": [["Ag", "2a", 0, 0, 0], ["Ga", "2c", 0, 0, 0.5], ["Se", "4i", 0.365, 0, 0.2829], ["O", "4i", 0.2361, 0, 0.4649], ["O", "4i", 0.2873, 0, 0.083], ["O", "8j", 0.0144, 0.2518, 0.699]], "relaxed_in": "r²SCAN", "starting_structure": "a calculated one, made by putting other elements into a structure from the Materials Project or the Crystallography Open Database and relaxing it with the learned potential PET-OMat"}, "ground_state": {"method": "r²SCAN", "program": "dft", "energy_above_hull_meV_per_atom": 0, "magnetic_order": "none"}, "notes_on_the_results": {"notes": ["Without the coupling, neither edge is a threefold level that lies clear of the other bands, so no split-off energy is given."]}, "run_times": {"this_property": ["r²SCAN+SOC single point with band energies (12 atoms, 64 k-points, with a search for the band edges over many further k-points): 13 s on 16 vCPUs (AMD EPYC)."]}}